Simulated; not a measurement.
{"formula": "YbSnTeO6", "space_group": "P312", "property": "band gap", "method": {"name": "HSE06, without phonons or spin–orbit coupling", "program": "dft", "known_error": "In our tests HSE06 left no gap in two magnets that are measured to have one of about 1 eV or more."}, "notes": ["The calculation keeps the crystal's symmetry, so it could miss a gap that needs orbitals or charges to order, or atoms to pair.", "The remaining notes are on the crystal's structure and ground state.", "r²SCAN binds trivalent Yb too weakly, by about 0.6 eV for each Yb atom beyond its usual error, and divalent YbCl₂ by 0.4, in our tests against measurement. It also puts Yb's filled 4f levels too high, which narrows the gap of a compound of divalent Yb or closes it.", "r²SCAN can give a metal moments that are too large, or that the real one lacks, and can choose the wrong order."], "caution": "The crystal's structure or ground state is in some doubt; see the notes after the results.", "structure": {"cell": {"a": 5.334, "c": 4.913}, "sites": [["Yb", "1a", 0, 0, 0], ["Sn", "1d", "1/3", "2/3", 0.5], ["Te", "1f", "2/3", "1/3", 0.5], ["O", "6l", 0.3688, 0.0139, 0.7224]], "relaxed_in": "r²SCAN", "starting_structure": "a calculated one from the Alexandria database"}, "values": {"band_gap_eV": 0.0, "sizes_of_the_largest_moments_within_atomic_spheres_μB": {"Yb": 0.37}}, "ground_state": {"method": "r²SCAN", "program": "dft", "energy_above_hull_meV_per_atom": 116, "band_gap_eV": 0.0, "band_gap_with_spin_orbit_eV": 0.0, "magnetic_order": "antiferromagnetic", "kind_of_order_is_decided_in_this_method": false}, "notes_on_the_results": {"notes": ["The remaining notes are on the crystal's structure and ground state.", "The magnetic order is undecided, since the lowest states are too close to rank with confidence.", "With an open 4f shell on Yb, the crystal may really have a gap: in our tests r²SCAN left none in NaYbS₂, to which HSE06 gave 2.2 eV.", "Spin–orbit coupling takes the ground state's density of states at the Fermi level from 0.45 to 0.55 per eV per atom.", "Spin–orbit coupling takes the ground state's largest spin moment from 0.35 to 0.23 μB."]}, "run_times": {"this_property": ["HSE06 single point with band energies (18 atoms, 64 k-points, bands at 5 k-points, spin-polarised): 44 min on 16 vCPUs (AMD EPYC)."]}}